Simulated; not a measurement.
{"formula": "Fe3RhPt12", "space_group": "P4/mmm", "property": "orbital make-up of the electronic states", "method": {"name": "r²SCAN, with Löwdin's projections of the states", "program": "our DFT code", "known_error": "In our tests on 61 crystals, our DFT code and VASP agreed within 0.05 eV on a centre and 1 point on a share nine times in ten, but another choice of orbitals often changes a share by 10 to 60% of itself, and typically moves a centre by 0.1 eV, or by 0.3 for an early metal's d and 0.7 for a metal's p."}, "notes": ["Our DFT code projects the states on free atoms' orbitals, made orthogonal by Löwdin's method, and our own script averages over energy, so counts and shares are approximate.", "A shell's centre is the mean energy of the middle 80% of its filled states, over all its element's atoms, and its marks are the means around their 10% and 90% points. Its count includes its share of the bonds, so a formally empty shell has one too.", "Energies are from the Fermi level, and states are counted down to −12 eV. A shell may have gaps between its marks, so its centre is a mean and needn't be a level. Weight in a distant band can pull a mark far out, and the centre too.", "Densities of states are of both spins, and are converged to about 5%, except beside narrow peaks and in dips. Those at the Fermi level are averaged over about 0.1 eV, so beside a steep edge they take in its tail.", "The rest of the states lies in shells that aren't named, such as most elements' outer s, or in no orbital, as between the atoms. Most metals' empty p shells aren't projected on, so their neighbours' counts and shares take in part of that weight.", "These states are calculated without spin–orbit coupling, which would split Pt 5d.", "The remaining notes are on the crystal's structure and ground state.", "r²SCAN puts the magnetic metals Cr, Fe and Co too low in energy beside many of their compounds, so one that has been made can seem unstable, most of all where that element is among its competing phases.", "r²SCAN can give a metal moments that are too large, or that the real one lacks, and can choose the wrong order."], "caution": "The crystal's structure or ground state is in some doubt; see the notes after the results.", "structure": {"cell": {"a": 3.888, "c": 15.571}, "sites": [["Fe", "1a", 0, 0, 0], ["Fe", "2g", 0, 0, 0.2504], ["Rh", "1b", 0, 0, 0.5], ["Pt", "1c", 0.5, 0.5, 0], ["Pt", "1d", 0.5, 0.5, 0.5], ["Pt", "2h", 0.5, 0.5, 0.2484], ["Pt", "4i", 0, 0.5, 0.1243], ["Pt", "4i", 0, 0.5, 0.3723]], "relaxed_in": "r²SCAN", "starting_structure": "a calculated one from the Alexandria database"}, "values": {"filled_shells": {"Fe 3d": {"electrons_per_atom": 6.4, "centre_eV": -4.16, "lower_mark_eV": -6.2, "upper_mark_eV": -1.3}, "Rh 4d": {"electrons_per_atom": 8.2, "centre_eV": -2.55, "lower_mark_eV": -5.7, "upper_mark_eV": -0.4}, "Pt 5d": {"electrons_per_atom": 9.0, "centre_eV": -3.68, "lower_mark_eV": -6.3, "upper_mark_eV": -1.1}}, "states_at_the_fermi_level_per_eV_per_atom": 0.92, "mean_states_per_eV_per_atom_in_ranges_from_the_fermi_level": {"−1.5 to 0 eV": 0.98, "−0.3 to 0 eV": 0.97, "0 to 0.3 eV": 0.85, "0 to 1.5 eV": 0.86}, "shares_at_the_fermi_level_percent": {"Pt 5d": 73, "Rh 4d": 11, "Fe 3d": 10, "the rest": 7}, "states_at_the_fermi_level_per_eV_per_atom_of_its_element": {"Fe 3d": 0.47, "Rh 4d": 1.61, "Pt 5d": 0.89}}, "ground_state": {"method": "r²SCAN", "program": "our DFT code", "energy_above_hull_meV_per_atom": 12, "magnetic_order": "ferrimagnetic", "kind_of_order_is_decided_in_this_method": false}, "notes_on_the_results": {"notes": ["Within 1.5 eV of the Fermi level the density of states, per eV and atom and averaged over about 0.1 eV, is highest (1.58) at +0.80 eV. Within 1.5 eV of the Fermi level it is lowest (0.37) at the upper end of that range.", "The remaining notes are on the crystal's structure and ground state.", "The magnetic order is undecided, since the lowest states are too close to rank with confidence.", "In its magnetic order, a distortion shifts atoms by up to 0.02 Å, which is averaged out in the structure that is given."]}, "run_times": {"this_property": ["Our DFT code, r²SCAN single point with density of states, 2 runs (32 atoms, 765-point k-mesh for the density of states, spin-polarised): 4.8 min (135 k-points) and 31 min (392 k-points) on 16 vCPUs."]}}